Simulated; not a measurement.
{"formula": "MnPtAl", "space_group": "P6_3/mmc", "property": "orbital make-up of the electronic states", "method": {"name": "r²SCAN, with Löwdin's projections of the states", "program": "our DFT code", "known_error": "In our tests on 61 crystals, our DFT code and VASP agreed within 0.05 eV on a centre and 1 point on a share nine times in ten, but another choice of orbitals often changes a share by 10 to 60% of itself, and typically moves a centre by 0.1 eV, or by 0.3 for an early metal's d and 0.7 for a metal's p."}, "notes": ["Our DFT code projects the states on free atoms' orbitals, made orthogonal by Löwdin's method, and our own script averages over energy, so counts and shares are approximate.", "A shell's centre is the mean energy of the middle 80% of its filled states, over all its element's atoms, and its marks are the means around their 10% and 90% points. Its count includes its share of the bonds, so a formally empty shell has one too.", "Energies are from the Fermi level, and states are counted down to −12 eV, or −17 for Al 3p. A shell may have gaps between its marks, so its centre is a mean and needn't be a level. Weight in a distant band can pull a mark far out, and the centre too.", "Densities of states are of both spins, and are converged to about 5%, except beside narrow peaks and in dips. Those at the Fermi level are averaged over about 0.1 eV, so beside a steep edge they take in its tail.", "The rest of the states lies in shells that aren't named, such as most elements' outer s, or in no orbital, as between the atoms. Most metals' empty p shells aren't projected on, so their neighbours' counts and shares take in part of that weight.", "These states are calculated without spin–orbit coupling, which would split Pt 5d.", "The remaining notes are on the crystal's structure and ground state.", "r²SCAN can give a metal moments that are too large, or that the real one lacks, and can choose the wrong order.", "r²SCAN's large moments on Mn made several metals' volumes over 5% too large in our tests."], "values": {"filled_shells": {"Mn 3d": {"electrons_per_atom": 5.5, "centre_eV": -3.21, "lower_mark_eV": -5.2, "upper_mark_eV": -1.4}, "Pt 5d": {"electrons_per_atom": 9.1, "centre_eV": -4.08, "lower_mark_eV": -5.8, "upper_mark_eV": -2.2}, "Al 3p": {"electrons_per_atom": 2.5, "centre_eV": -3.96, "lower_mark_eV": -7.4, "upper_mark_eV": -0.7}}, "states_at_the_fermi_level_per_eV_per_atom": 0.31, "mean_states_per_eV_per_atom_in_ranges_from_the_fermi_level": {"−1.5 to 0 eV": 0.41, "−0.3 to 0 eV": 0.33, "0 to 0.3 eV": 0.32, "0 to 1.5 eV": 0.44}, "shares_at_the_fermi_level_percent": {"Al 3p": 32, "Mn 3d": 29, "Pt 5d": 19, "the rest": 20}, "states_at_the_fermi_level_per_eV_per_atom_of_its_element": {"Mn 3d": 0.27, "Pt 5d": 0.17, "Al 3p": 0.3}}, "structure": {"cell": {"a": 4.328, "c": 5.506}, "sites": [["Mn", "2a", 0, 0, 0], ["Pt", "2c", "1/3", "2/3", 0.25], ["Al", "2d", "1/3", "2/3", 0.75]], "relaxed_in": "r²SCAN", "starting_structure": "a calculated one from the Materials Project"}, "ground_state": {"method": "r²SCAN", "program": "our DFT code", "energy_above_hull_meV_per_atom": 0, "magnetic_order": "ferromagnetic"}, "notes_on_the_results": {"notes": ["Within 1.5 eV of the Fermi level the density of states, per eV and atom and averaged over about 0.1 eV, is highest (0.73) at +0.85 eV. It stays above half of that from +0.48 to +1.08 eV. Within 1.5 eV of the Fermi level it is lowest (0.31) at +1.15 eV."]}, "run_times": {"this_property": ["Our DFT code, r²SCAN single point with density of states (6 atoms, 700 k-points, 3,888-point k-mesh for the density of states, spin-polarised): 15 s on 16 vCPUs (AMD EPYC)."]}}